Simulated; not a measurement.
{"formula": "CuAsSe", "space_group": "Pnma", "property": "electron–phonon coupling and superconductivity", "method": {"name": "An attempt at harmonic phonons and their coupling to the electrons by linear response in r²SCAN, without spin–orbit coupling, and then at the isotropic Eliashberg equations, with an assumed μ* of 0.13, the conventional value (arXiv:cond-mat/9604124), which we take at the phonons' root mean square energy", "program": "dft", "known_error": "In our tests on 39 superconductors it gave 0.3 to 5.5 times the measured transition temperature, and typically 1.3 times, on 20 its λ was typically 1.5 times the value inferred from experiment, and a few metals that hardly superconduct, or don't, got transitions of up to 12 K. Those runs had passed the checks that this one failed."}, "notes": ["The DFT code relaxed the crystal again in r²SCAN, where its volume is the same. Linear response gave its harmonic phonons and their coupling to the electrons, on a mesh that stands for a supercell 11 Å wide. The electrons' smearing of 0.4 eV, with which the phonons were calculated, can hide a weak charge-density wave. For the sums over the Fermi surface, the phonons and their coupling were interpolated onto a much denser mesh.", "The remaining notes are on the crystal's structure and ground state.", "r²SCAN puts Cu's and Ag's filled d levels too high, so such a compound's gap is typically 0.6 to 1.1 eV too narrow, and can close."], "caution": "Some of these results are doubtful; see the notes after them.", "structure": {"cell": {"a": 11.752, "b": 3.922, "c": 5.579}, "sites": [["Cu", "4c", 0.1681, 0.25, 0.0874], ["As", "4c", 0.0154, 0.25, 0.3589], ["Se", "4c", 0.3328, 0.25, 0.3414]], "relaxed_in": "r²SCAN", "starting_structure": "a calculated one from the Materials Project"}, "values": {"electron_phonon_coupling_lambda": null, "superconducting_temperature_K": null}, "ground_state": {"method": "r²SCAN", "program": "dft", "energy_above_hull_meV_per_atom": 0, "magnetic_order": "none"}, "notes_on_the_results": {"notes": ["No value is given. It is a semimetal or a poor metal, with a plasma energy of 1.0 eV in r²SCAN, whose few carriers depend too much on the functional and the mesh.", "The run's numbers follow all the same. They may be far off.", "Coupling: λ = 0.10, with 0.08 states per eV per atom at r²SCAN's Fermi level. The density of states is averaged over much less than 0.1 eV, and a mean over that range differs from it. The phonons that couple have a logarithmic mean of 11.0 meV and a root mean square of 18.6 meV, so λ⟨ω²⟩ = 34 meV². That product goes inversely as the mass of the atoms that move, so it weighs light atoms most, and compares the strength of scattering only between crystals of like masses. The highest phonon is 37.9 meV.", "Phonons under 9.9 meV give half of λ. By wavevector, the 6% of the zone that couples most strongly gives half. The three lowest of the 36 branches give 20%. By the atoms that move, Cu gives 0.03, As gives 0.04 and Se gives 0.03.", "Transition: the isotropic Eliashberg equations give none down to 0.1 K with an assumed repulsion of μ* = 0.13, or even 0.10.", "The coupling makes the electrons 1 + λ = 1.10 times as heavy, and with that their heat capacity over the temperature is γ = 0.61 mJ/(mol K²) per formula unit. The bands alone give a plasma energy of E = 1.0 eV and a Fermi speed of v = 0.31 × 10⁶ m/s, in the mean over directions. With no isotropic transition, no gap, penetration depth or coherence length is given.", "With an eighth of the points on the mesh for the Fermi surface, λ comes out 2% higher. The full mesh's density of states is within 3% of the converged one. The phonons' own mesh wasn't refined. At q = (0, 0.5, 0), q = (0, 0.5, 0.5), q = (0.5, 0, 0), q = (0.5, 0, 0.5), q = (0.5, 0.5, 0) and q = (0.5, 0.5, 0.5) in the reciprocal axes of the cell that is given, where a distortion would double the primitive cell, the phonons are merely interpolated, so an instability there could be missed."]}, "run_times": {"this_property": ["r²SCAN single point, 2 runs (12 atoms): 18 s (32 k-points) and 80 s (324 k-points) on 4 vCPUs (Intel Xeon).", "r²SCAN relaxation (12 atoms, 140 k-points, 2 steps): 31 s on 4 vCPUs (Intel Xeon Platinum 8488C).", "r²SCAN DFPT electron–phonon coupling with its ground state, Boltzmann resistivity and Eliashberg equations (12 atoms, 162 k-points, 6-point q-mesh, 3,072-point fine k- and q-mesh): 58 min on 60 vCPUs (AMD EPYC).", "Together these used 58 vCPU-hours."]}}